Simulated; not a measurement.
{"material": "P6₃/mmc Ti₂AlN(0001) on Fm-3m NbN(100)", "family": "joints between two conductors", "design": {"substrate": "NbN", "film": "Ti2AlN", "fit": 1}, "method": "One abrupt interface between two stoichiometric slabs in vacuum, at 0 K, with the film strained to the substrate. Indices are on the axes of each space group's standard setting. Each crystal was relaxed beforehand in r²SCAN+rVV10 in VASP. The learned potential PET-MAD ranked its faces and endings, and with D3 chose the arrangement, and but for magnetic metals and some other magnets set the film's thinning and inner displacements and each slab's far face, which DFT holds as they are. r²SCAN+rVV10 in our DFT code (PAW, 480 eV, dipole correction) relaxed up to 6 Å on each side of the interface, and the same atoms of each slab alone, for up to three pairs of endings. The values are those of the pair with the highest work of separation less the cost of its two cuts, which is the potential's less what the bare slabs gain in DFT.", "check_against_measurements": {"summary": "The works were compared with published values for 30 pairs. The 6 pairs of solid elements, whose values rest on estimated surface energies, were 0.27 J/m² off (root mean square), but the 24 of a metal on a carbide, nitride or boride, mostly measured as liquid drops and then raised by 28% (the median by which the solid metals' calculated surface energies exceed their liquids' measured surface tensions), were 1.3 J/m² too high on average, and their differences hardly beat predicting none (1.15 against 1.26 J/m²). The work functions of 41 faces, nearly all of elements, were 0.31 eV off, and 0.11 eV too low on average. Works between other compounds, and the distance, are unchecked. About a fifth of the library was added after this comparison: most of its magnets, ordered alloys and semimetals, every crystal of over 24 atoms, and those with Pr, Nd or a noble gas.", "properties": {"work of separation": {"bar": "missed, with an error in a change of 1.18 J/m², against a bar of 0.45 and 1.44 for predicting no change", "least_change_taken_as_resolved": "1.45 J/m²"}, "contact potential": {"bar": "missed, with an error in a change of 0.41 eV, against a bar of 0.30 and 0.82 for predicting no change", "least_change_taken_as_resolved": "0.45 eV"}}}, "warnings": ["Nothing tests how far the two crystals would react in time, or whether this interface could be grown. Other faces, endings or oxygen contents can give very different values."], "substrate": {"formula": "NbN", "space_group": "Fm-3m", "lattice_lengths_A": [4.404, 4.404, 4.404], "face": "(100)", "cells_in_the_ending": 1, "outer_planes_before_relaxing": "NbN, NbN at 2.2 Å", "on_the_relaxed_bare_face": "each element's outermost atom lies at a depth of 0.0 Å for N and 0.4 Å for Nb", "bare_work_function_eV": 3.24}, "film": {"formula": "Ti2AlN", "space_group": "P6_3/mmc", "lattice_lengths_A": [2.975, 2.975, 13.605], "face": "(0001)", "cells_in_the_ending": 1, "outer_planes_before_relaxing": "Ti, N at 1.2 Å, Ti at 2.3 Å", "on_the_relaxed_bare_face": "each element's outermost atom lies at a depth of 0.0 Å for Ti, 1.1 Å for N and 4.5 Å for Al", "note": "The lattice lengths are the unstrained crystal's, and the bare levels the strained film's.", "bare_work_function_eV": 4.92}, "fit": "6 cells of Ti₂AlN(0001) on 5 of NbN(100), with [11-20] along [011], in 48.5 Å² and 108 atoms; the film is strained by +4.7% and +0.7% in the plane and −1.3% along its normal", "values": {"work_of_separation_J_per_m2": 3.6, "shortest_distance_across_A": 2.08, "contact_potential_eV": 1.67}, "standard_errors": {}, "definitions": {"work_of_separation_J_per_m2": "The energy to part the interface into two relaxed slabs, with the film still strained.", "shortest_distance_across_A": "The shortest distance between an atom of the substrate and one of the film.", "contact_potential_eV": "The film's work function less the substrate's, on the bare faces that join."}, "search": ["the learned potential PET-MAD, with D3's dispersion, relaxed 32 placings of 2 pairs of endings, and has a work of separation of 3.88 J/m² for this one", "NbN ends, before relaxing and in one cell of its face, in NbN, NbN at 2.2 Å", "Ti₂AlN ends, before relaxing and in one cell of its face, in Ti, N at 1.2 Å, Ti at 2.3 Å"], "other_endings": [], "bonding": "shortest distance across 2.08 Å (Ti–N, the film's atom first); contacts within 1.17 times their covalent radii and 0.7 Å of both atoms' shortest: Ti–N 20.6 per nm² at 2.08–2.34 Å, Ti–Nb 10.3 per nm² at 2.62–2.83 Å", "structure": {"cell_A": [[3.114, 0.0, 0.0], [0.0, 15.571, 0.0], [0.0, 0.0, 38.4]], "symbols": "Nb N Nb N Nb N Nb N Nb N Nb N Nb N Nb N Nb N Nb N Nb N Nb N Nb N Nb N Nb N Nb N Nb N Nb N Nb N Nb N Nb N Nb N Nb N Nb N Nb N Nb N Nb N Nb N Nb N Nb N Al Ti N Ti Al Ti N Ti Al Ti N Ti Al Ti N Ti Al Ti N Ti Al Ti N Ti Al Ti N Ti Al Ti N Ti Al Ti N Ti Al Ti N Ti Al Ti N Ti Al Ti N Ti", "substrate_atoms": 60, "positions_from_the_learned_potential_A": [[1.56, 1.56, 7.18], [0.01, 0.0, 6.9], [0.0, 0.0, 9.1], [1.56, 1.56, 9.29], [1.56, 1.56, 11.45], [0.0, -0.0, 11.45], [3.11, 15.25, 13.54], [1.55, 1.27, 13.72], [1.56, 1.36, 15.95], [3.11, 15.34, 15.75], [3.11, 15.18, 17.93], [1.54, 1.14, 18.17], [1.56, 4.67, 7.18], [0.01, 3.12, 6.9], [0.0, 3.12, 9.1], [1.56, 4.67, 9.29], [1.56, 4.67, 11.45], [0.0, 3.11, 11.45], [3.11, 2.85, 13.56], [1.56, 4.39, 13.82], [1.56, 4.42, 16.16], [0.0, 2.92, 15.76], [3.09, 2.67, 17.97], [1.56, 4.4, 18.74], [1.56, 7.79, 7.18], [0.01, 6.23, 6.9], [0.0, 6.23, 9.1], [1.56, 7.79, 9.29], [1.56, 7.79, 11.45], [0.0, 6.23, 11.45], [3.11, 5.9, 13.55], [1.55, 7.45, 13.76], [1.56, 7.51, 15.98], [0.0, 5.94, 15.87], [3.11, 6.11, 18.12], [1.55, 7.61, 19.09], [1.56, 10.9, 7.18], [0.01, 9.34, 6.9], [0.0, 9.34, 9.1], [1.56, 10.9, 9.29], [1.56, 10.9, 11.45], [0.0, 9.34, 11.45], [3.11, 8.99, 13.54], [1.55, 10.57, 13.72], [1.55, 10.64, 15.95], [3.11, 9.08, 15.78], [3.11, 9.07, 17.97], [1.55, 10.66, 18.21], [1.56, 14.01, 7.18], [0.01, 12.46, 6.9], [0.0, 12.46, 9.1], [1.56, 14.02, 9.29], [1.56, 14.01, 11.45], [0.0, 12.46, 11.45], [3.11, 12.15, 13.53], [1.55, 13.71, 13.77], [1.55, 13.74, 16.02], [3.11, 12.18, 15.72], [3.11, 12.2, 17.91], [1.55, 13.68, 18.58], [1.56, 12.88, 31.5], [3.11, 13.71, 29.29], [1.55, 14.58, 28.15], [1.55, 12.84, 27.02], [3.1, 13.69, 24.84], [1.55, 12.84, 22.55], [1.55, 14.63, 21.41], [3.11, 13.72, 20.29], [0.0, 10.28, 31.5], [1.55, 11.12, 29.29], [3.11, 11.98, 28.15], [3.1, 10.25, 27.02], [1.55, 11.1, 24.84], [3.11, 10.24, 22.61], [3.1, 11.94, 21.47], [1.55, 10.99, 20.24], [1.56, 7.68, 31.5], [3.11, 8.52, 29.29], [1.55, 9.39, 28.15], [1.55, 7.65, 27.02], [3.1, 8.5, 24.84], [1.55, 7.66, 22.75], [1.55, 9.34, 21.52], [3.11, 8.33, 20.51], [0.0, 5.09, 31.5], [1.55, 5.93, 29.29], [3.11, 6.79, 28.15], [3.1, 5.06, 27.02], [1.55, 5.91, 24.84], [3.11, 5.05, 22.74], [3.11, 6.74, 21.68], [1.55, 5.93, 20.47], [1.56, 2.49, 31.5], [3.11, 3.33, 29.29], [1.55, 4.19, 28.15], [1.55, 2.46, 27.02], [3.1, 3.31, 24.84], [1.55, 2.46, 22.63], [1.55, 4.22, 21.64], [3.11, 3.56, 20.43], [0.0, 15.47, 31.5], [1.55, 0.74, 29.29], [3.11, 1.6, 28.15], [3.1, 15.44, 27.02], [1.55, 0.72, 24.84], [3.1, 15.45, 22.54], [3.1, 1.68, 21.48], [1.54, 0.92, 20.21]], "relaxed_positions_A": [[1.56, 1.56, 7.18], [0.01, 0.0, 6.9], [0.0, 0.0, 9.1], [1.56, 1.56, 9.29], [1.56, 1.56, 11.45], [0.0, 0.0, 11.45], [2.81, 15.32, 13.52], [1.28, 1.33, 13.74], [1.35, 1.37, 15.96], [2.89, 15.38, 15.78], [2.87, 15.24, 17.97], [1.31, 1.24, 18.19], [1.56, 4.67, 7.18], [0.01, 3.12, 6.9], [0.0, 3.12, 9.1], [1.56, 4.67, 9.29], [1.56, 4.67, 11.45], [0.0, 3.11, 11.45], [2.82, 2.89, 13.55], [1.29, 4.44, 13.85], [1.33, 4.5, 16.08], [-0.22, 2.94, 15.8], [2.86, 2.82, 18.0], [1.31, 4.42, 18.87], [1.56, 7.79, 7.18], [0.01, 6.23, 6.9], [0.0, 6.23, 9.1], [1.56, 7.79, 9.29], [1.56, 7.79, 11.45], [0.0, 6.23, 11.45], [2.83, 5.96, 13.55], [1.29, 7.52, 13.81], [1.33, 7.56, 16.01], [-0.24, 6.02, 15.85], [2.87, 5.95, 18.16], [1.31, 7.73, 19.07], [1.56, 10.9, 7.18], [0.01, 9.34, 6.9], [0.0, 9.34, 9.1], [1.56, 10.9, 9.29], [1.56, 10.9, 11.45], [0.0, 9.34, 11.45], [2.83, 9.04, 13.54], [1.29, 10.63, 13.71], [1.36, 10.71, 15.91], [2.89, 9.13, 15.8], [2.87, 9.11, 17.98], [1.31, 10.73, 18.14], [1.56, 14.01, 7.18], [0.01, 12.46, 6.9], [0.0, 12.46, 9.1], [1.56, 14.02, 9.29], [1.56, 14.01, 11.45], [0.0, 12.46, 11.45], [2.82, 12.2, 13.52], [1.28, 13.77, 13.73], [1.33, 13.8, 15.92], [2.9, 12.24, 15.76], [2.86, 12.32, 17.91], [1.31, 13.58, 18.89], [1.32, 13.02, 31.57], [2.87, 13.85, 29.36], [1.31, 14.72, 28.22], [1.31, 12.98, 27.09], [2.87, 13.84, 24.91], [1.31, 12.97, 22.61], [1.31, 14.79, 21.51], [2.87, 13.87, 20.37], [-0.24, 10.42, 31.57], [1.31, 11.26, 29.36], [2.87, 12.12, 28.22], [2.87, 10.39, 27.09], [1.31, 11.24, 24.91], [2.87, 10.41, 22.63], [2.87, 12.1, 21.47], [1.31, 11.15, 20.2], [1.32, 7.83, 31.57], [2.87, 8.66, 29.36], [1.31, 9.53, 28.22], [1.31, 7.79, 27.09], [2.87, 8.65, 24.91], [1.31, 7.82, 22.79], [1.31, 9.5, 21.53], [2.87, 8.49, 20.53], [-0.24, 5.23, 31.57], [1.31, 6.07, 29.36], [2.87, 6.93, 28.22], [2.87, 5.2, 27.09], [1.31, 6.05, 24.91], [2.87, 5.21, 22.79], [2.87, 6.92, 21.72], [1.31, 6.08, 20.52], [1.32, 2.64, 31.57], [2.87, 3.47, 29.36], [1.31, 4.34, 28.22], [1.31, 2.6, 27.09], [2.87, 3.46, 24.91], [1.31, 2.62, 22.68], [1.31, 4.38, 21.71], [2.87, 3.71, 20.47], [-0.24, 15.61, 31.57], [1.31, 0.88, 29.36], [2.87, 1.74, 28.22], [2.87, 15.58, 27.09], [1.31, 0.86, 24.91], [2.87, 15.63, 22.6], [2.87, 1.81, 21.52], [1.31, 1.02, 20.25]], "largest_force_eV_per_A": 0.061}, "run_times": ["structure search with the learned potential PET-MAD and D3 (108 atoms): 206 s on 16 vCPUs (AMD EPYC).", "r²SCAN+rVV10 relaxation of a slab in our DFT code, 4 runs (48 to 108 atoms): 113 to 1,350 s each on 16 vCPUs (Intel Xeon).", "r²SCAN+rVV10 single point of a slab in our DFT code, 3 runs (48 to 108 atoms): 49 to 151 s each on 16 vCPUs (Intel Xeon)."]}